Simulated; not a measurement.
{"formula": "Rb2CuMnCl5", "space_group": "Cmc2_1", "property": "electric field gradients and quadrupole couplings", "method": {"name": "r²SCAN+U+rVV10 (U = 1.7 eV on Mn)", "program": "dft", "known_error": "In our tests on 74 crystals, none a known magnet or with a U, 83 quadrupole couplings lay typically 10% from the measured ones, but small ones can be far off, and in four salts with nearly degenerate d orbitals Fe's Mössbauer splittings were mostly 1.6 to 3 times too large."}, "notes": ["The gradients are for atoms at rest. Vzz is the tensor's principal value of largest size. A coupling is the size of eQVzz/h, for the isotope's tabulated quadrupole moment Q (Stone, IAEA, INDC(NDS)-0833, 2021). A site's number counts its element's sites in the structure's order.", "The gradients are those of the magnetic state, whose order, uneven filling of the orbitals or slight distortion can give a site a gradient or an asymmetry that the structure's symmetry forbids. Where it makes a site's atoms differ, the largest is given. An NQR line leaves out the hyperfine field of that order, which would split it.", "The remaining notes are on the crystal's structure and ground state.", "r²SCAN binds monovalent Cu in halides too weakly against divalent Cu and the metal, by 0.3 to 0.5 eV for each Cu atom in our tests against measurement. So it makes the real CuCl, CuBr and CuI unstable, and halides with less Cu too stable.", "In our tests on five chlorides and bromides, the gap in r²SCAN with a U was up to 1.5 eV too narrow.", "r²SCAN+U+rVV10 can choose the wrong magnetic order, or give one to a crystal that really has none."], "caution": "Some of these results are doubtful; see the notes after them.", "structure": {"cell": {"a": 3.941, "b": 18.64, "c": 12.815}, "sites": [["Rb", "4a", 0, 0.1151, 0], ["Rb", "4a", 0, 0.1293, 0.3815], ["Cu", "4a", 0, 0.443, 0.2438], ["Mn", "4a", 0, 0.207, 0.6764], ["Cl", "4a", 0, 0.0692, 0.6532], ["Cl", "4a", 0, 0.2889, 0.0452], ["Cl", "4a", 0, 0.3065, 0.3114], ["Cl", "4a", 0, 0.3381, 0.6888], ["Cl", "4a", 0, 0.4979, 0.3978]], "relaxed_in": "r²SCAN+U+rVV10 (U = 1.7 eV on Mn)", "starting_structure": "a calculated one from the Alexandria database"}, "values": {"sites": {"Rb1": {"Vzz_1e21_V_per_m2": -5.27, "asymmetry": 0.13, "isotope": "87Rb", "quadrupole_coupling_size_MHz": 17.0, "highest_NQR_line_MHz": 8.53}, "Rb2": {"Vzz_1e21_V_per_m2": -1.77, "asymmetry": 0.41, "isotope": "87Rb", "quadrupole_coupling_size_MHz": 5.72, "highest_NQR_line_MHz": 2.94}, "Cu": {"Vzz_1e21_V_per_m2": 7.46, "asymmetry": 0.28, "Vzz_axis": "at 86° to its shortest bond (to Cl)", "isotope": "63Cu", "quadrupole_coupling_size_MHz": 39.7, "highest_NQR_line_MHz": 20.1}, "Mn": {"Vzz_1e21_V_per_m2": -2.73, "asymmetry": 0.86, "isotope": "55Mn", "quadrupole_coupling_size_MHz": 21.8, "highest_NQR_line_MHz": 5.91}, "Cl1": {"Vzz_1e21_V_per_m2": 5.18, "asymmetry": 0.83, "isotope": "35Cl", "quadrupole_coupling_size_MHz": 10.2, "highest_NQR_line_MHz": 5.67}, "Cl2": {"Vzz_1e21_V_per_m2": -6.19, "asymmetry": 0.79, "isotope": "35Cl", "quadrupole_coupling_size_MHz": 12.2, "highest_NQR_line_MHz": 6.72}, "Cl3": {"Vzz_1e21_V_per_m2": 3.67, "asymmetry": 0.69, "isotope": "35Cl", "quadrupole_coupling_size_MHz": 7.24, "highest_NQR_line_MHz": 3.9}, "Cl4": {"Vzz_1e21_V_per_m2": 6.35, "asymmetry": 0.39, "isotope": "35Cl", "quadrupole_coupling_size_MHz": 12.5, "highest_NQR_line_MHz": 6.43}, "Cl5": {"Vzz_1e21_V_per_m2": 8.11, "asymmetry": 0.3, "isotope": "35Cl", "quadrupole_coupling_size_MHz": 16.0, "highest_NQR_line_MHz": 8.13}}}, "ground_state": {"method": "r²SCAN+U+rVV10", "program": "dft", "energy_above_hull_meV_per_atom": 39, "magnetic_order": "ferromagnetic", "kind_of_order_is_decided_in_this_method": false}, "notes_on_the_results": {"notes": ["By Löwdin's projections, Cu's d orbitals hold 9.89 electrons, and dxy + dx²−y² − (dxz + dyz)/2 − dz² is 0.00, with z along the axis of Vzz. These counts move charge from anions to cations, so they compare only between sites with like neighbours, and to about 0.03 electron. A positive imbalance makes Vzz more positive, but uneven p orbitals, which aren't counted, often outweigh it.", "Where the asymmetry is near 1, Vzz's sign and axis say little.", "The remaining notes are on the crystal's structure and ground state.", "The magnetic order is undecided, since the lowest states are too close to rank with confidence."]}, "run_times": {"this_property": ["r²SCAN+U+rVV10 single point with electric field gradients (18 atoms, 80 k-points, spin-polarised): 1.7 min on 16 vCPUs (Intel Xeon).", "r²SCAN+U+rVV10 single point (18 atoms, 80 k-points, spin-polarised): 2.0 min on 16 vCPUs (Intel Xeon).", "Together these used 59 vCPU-minutes."]}}